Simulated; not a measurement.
{"formula": "Hf2WRu5B2", "space_group": "P4/mbm", "property": "optical response and colour of a metal", "method": {"name": "r²SCAN", "program": "dft", "known_error": "In our tests on 21 metals, its reflectance near 633 nm missed the measured one by 4 percentage points in the median, but by 19 to 28 in copper, TiN and AuAl₂, and in an earlier test by 38 in VN."}, "notes": ["The spectrum is that of independent particles, without local fields or spin–orbit coupling. The free electrons' damping isn't calculated, but taken as 0.1 eV. The transitions between bands are smeared by 0.1 eV, and their lifetimes, which would smooth peaks and dips, are left out.", "A reflectance is a flat surface's at normal incidence, and the colour is that of its mirror reflection in daylight. They and ε are means over polarisations. The film is free-standing and has that mean ε, and the sunlight is AM1.5G. The sphere is far smaller than the wavelength, and a value for a range is a mean over photon energy.", "The lowest plasmon is taken as the first energy at which ε₁ rises through zero with an ε₂ under 2, or under 5 if that zero is sharp. The strongest peak of energy loss can lie far higher. Over 8 eV ε₁ often grazes zero, so the plasmon can be many eV wide, and another zero could have counted. Its energy hasn't been tested against measurement."], "values": {"unscreened_plasma_energy_of_free_electrons_eV": 2.1, "least_unscreened_plasma_energy_over_polarisations_eV": 2.0, "polarisation_of_plasmon_and_onset": "along c", "lowest_plasmon_eV": 22.68, "interband_onset_eV": 0.5, "reflectance_percent": {"450 nm": 56, "550 nm": 56, "633 nm": 59, "650 nm": 59}, "permittivity_at_633_nm": {"ε1": 21, "ε2": 38}, "interband_ε2": {"0.5 eV": 2.1, "0.75 eV": 4.6, "1 eV": 12, "1.25 eV": 18, "1.5 eV": 27, "2 eV": 37, "3 eV": 27, "5 eV": 15}, "colour_CIELAB": {"L*": 80, "a*": 2, "b*": 1, "C*": 2}, "sunlight_absorbed_by_an_opaque_piece_percent": 45, "daylight_through_a_10_nm_film_percent": 13, "width_of_hyperbolic_range_eV": 0.0, "absorption_of_a_small_sphere_in_water_um2_per_um3": {"400 to 700 nm": 6.9, "700 to 1350 nm": 1.4}, "mean_interband_ε2_from_800_to_2500_nm": 13}, "structure": {"cell": {"a": 9.393, "c": 3.058}, "sites": [["Hf", "4g", 0.176, 0.676, 0], ["W", "2a", 0, 0, 0], ["Ru", "2c", 0, 0.5, 0.5], ["Ru", "8j", 0.0708, 0.216, 0.5], ["B", "4g", 0.3792, 0.8792, 0]], "relaxed_in": "r²SCAN", "starting_structure": "a calculated one from the Alexandria database"}, "ground_state": {"method": "r²SCAN", "program": "dft", "energy_above_hull_meV_per_atom": 0, "magnetic_order": "none"}, "notes_on_the_results": {"notes": ["The free electrons' plasma energy is 2.10 eV (2.0 across c and 2.3 along c). The plasmon is given for light polarised along c, where the crystal conducts best. That polarisation's ε₁ first rises through zero at 0.36 eV, but with an ε₂ of 11 that is too damped to count as a plasmon. The lowest zero that is sharp, or has little loss, is the plasmon at 22.68 eV.", "Up to 8 eV, the mean ε₂ of the transitions between bands has a local peak of 38 at 1.9 eV. For light polarised along c, the ε₂ of the transitions between bands first reaches 1 at 0.50 eV. A clear window, in which it stays under 1 just above the plasmon, is looked for only where the plasmon lies under 5 eV.", "The absorption of a small sphere of it in water has no strong, clear peak between 0.5 and 5 eV, but rises to 37 μm² per μm³ by 5 eV. The sphere's plasmon needs ε₁ near −3.5 and a small ε₂.", "From 4.30 eV to 4.59 eV, ε₁ is negative for one polarisation and positive for another, and that is the widest of several such stretches. But to count as hyperbolic it has to be larger in size than ε₂ in both, and no such range is 0.05 eV wide. Within that stretch it comes nearest at 4.48 eV, where ε is 0.80 + 17i across c and −4.7 + 16i along c."]}, "run_times": {"this_property": ["r²SCAN single point with independent-particle optics (20 atoms, 224 k-points, 112-point k-mesh for the optics, 318 bands, k·p interpolation between the k-points): 4.8 min on 4 vCPUs (Intel Xeon)."]}}